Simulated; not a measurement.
{"formula": "Tl2ScF5", "space_group": "C2/c", "property": "relaxed structure and formation energy", "method": {"name": "r²SCAN", "program": "our DFT code", "known_error": "On oxides and halides in our tests, it missed measured formation enthalpies by 0.07 eV per atom and volumes by 1% on average. Its competing phases and elements may have used any of our builds. Put on one zero, their energies agreed within 0.13 meV per atom in nine of ten, but about one magnetic run in fifty ended in another state."}, "notes": ["A learned potential took the relaxation's first steps, and DFT finished it. No distortion of lower symmetry was looked for, except any that an order of spins or orbitals brings, so the crystal may be unstable against one.", "The values with spin–orbit coupling rest on a further run, with no atom moved. All the others leave it out. In our tests on six compounds, our DFT code and VASP differed by 0.01 eV per atom on average in the coupling's effect on the formation energy.", "The hull is built from a list of measured and predicted phases of these elements, in the same method. Most of those were relaxed by a learned potential and then loosely by DFT, which in a few left the potential's cell as it was.", "In our tests the cohesive energies of 22 transition metals missed by 0.4 eV per atom on average, and a compound carries its elements' errors in proportion.", "Without spin–orbit coupling, which lowers free atoms of Tl, Pb, Bi and Po, the cohesive energy is too high.", "A label such as F1 counts that element's sites, in the structure's order.", "Our list of phases has no other structure of this formula, so none was compared.", "The gap of a halide in r²SCAN is typically 25 to 35% too narrow, by our tests.", "With spin–orbit coupling a gap in r²SCAN is usually too narrow, so it needn't be nearer the real one than the gap without."], "values": {"formation_energy_eV_per_atom": -3.112, "energy_above_hull_meV_per_atom": 0, "cohesive_energy_eV_per_atom": 4.69, "band_gap_eV": 4.4, "gap_is_direct": false, "least_direct_gap_eV": 4.55, "density_g_per_cm3": 6.38, "volume_Å3_per_atom": 17.85, "magnetic_order": "none", "formation_energy_with_spin_orbit_eV_per_atom": -3.063, "band_gap_with_spin_orbit_eV": 4.22, "least_direct_gap_with_spin_orbit_eV": 4.37, "dimensions_of_bonding": 3, "is_polar": false, "nearest_neighbours_Å": {"Sc–F": 2.0, "Tl–F": 2.66}, "neighbours": {"Tl": "6 F at 2.66 to 2.99 Å [1 more F at 3.23 Å]", "Sc": "6 F (2 at 2.00, 2 at 2.01 and 2 at 2.08 Å) [ScF₆ octahedron]", "F1": "2 Sc at 2.08 Å (144° apart)", "F2": "1 Sc at 2.00 Å and 3 Tl (1 at 2.66, 1 at 2.74 and 1 at 2.88 Å)", "F3": "1 Sc at 2.01 Å and 3 Tl (1 at 2.69, 1 at 2.78 and 1 at 2.99 Å)"}, "shortest_distances_of_other_pairs_Å": {"Tl–Tl": 3.79, "Tl–Sc": 3.85, "Sc–Sc": 3.95}, "lowest_mixture_of_other_formulas": [{"formula": "Tl3ScF6", "space_group": "C2/c", "share_of_atoms": 0.625, "formation_energy_eV_per_atom": -2.872, "structure_is_from": "our own calculations"}, {"formula": "TlScF4", "space_group": "C2/c", "share_of_atoms": 0.375, "formation_energy_eV_per_atom": -3.505, "structure_is_from": "Alexandria"}], "energy_above_that_mixture_meV_per_atom": -2}, "structure": {"cell": {"a": 13.694, "b": 6.258, "c": 7.9, "beta": 122.46}, "sites": [["Tl", "8f", 0.1633, 0.4931, 0.4847], ["Sc", "4a", 0, 0, 0], ["F", "4e", 0, 0.898, 0.25], ["F", "8f", 0.0508, 0.2912, 0.1198], ["F", "8f", 0.1639, 0.1016, 0.6255]], "relaxed_in": "r²SCAN", "before_relaxation": {"source": "a calculated one from the Alexandria database", "space_group": "C2/c", "cell": {"a": 13.957, "b": 6.457, "c": 8.038, "beta": 122.62}, "sites": [["Tl", "8f", 0.162, 0.4843, 0.4906], ["Sc", "4a", 0, 0, 0], ["F", "4e", 0, 0.9077, 0.25], ["F", "8f", 0.0509, 0.2874, 0.1143], ["F", "8f", 0.1633, 0.0988, 0.6285]]}}, "notes_on_the_results": {"notes": ["Through its 6 F, Tl shares edges with 5 Tl and 1 Sc, and corners with 2 Tl (Tl–F–Tl 120°) and 4 Sc. Through its 6 F, Sc shares edges with 2 Tl, and corners with 8 Tl and 2 Sc (Sc–F–Sc 144°).", "The formation energy is relative to hcp Tl, hcp Sc (ferromagnetic in r²SCAN, unlike the real metal; the moments lower that metal by about 40 meV per Sc atom) and F₂ molecules.", "The relaxed crystal is itself among the listed phases, one from Alexandria.", "No moments survive from a start with parallel spins.", "The band gap is indirect, from Γ to a point near k = (1, 0.33, 0). The least direct gap lies at a point near k = (0, 0.63, 0). Here k is in the reciprocal axes of the conventional cell."]}, "run_times": {"relaxation_and_ground_state": ["The learned potential PET-MAD, first guess at the structure, which DFT may not use (16 atoms): 9 s on 4 vCPUs (AMD EPYC).", "Our DFT code, r²SCAN single point, 2 runs (16 atoms): 10 s (24 k-points) and 22 s (36 k-points, spin-polarised) on 4 vCPUs (Intel Xeon).", "Our DFT code, r²SCAN relaxation, 2 runs (16 atoms): 5 s (36 k-points, 6 steps) and 9 s (144 k-points, 2 steps) on 16 vCPUs.", "Our DFT code, r²SCAN single point with band energies, 2 runs (16 atoms, 36 k-points): 5 s (bands at 78 k-points) and 9 s (bands at 53 k-points) on 16 vCPUs.", "Our DFT code, r²SCAN single point with band energies (16 atoms, 36 k-points, bands at 15 k-points): 16 s on 4 vCPUs (Intel Xeon).", "Our DFT code, r²SCAN+SOC single point with band energies, 2 runs (16 atoms, 24 k-points): 7 s (bands at 14 k-points) and 10 s (with a search for the band edges over many further k-points) on 16 vCPUs (AMD EPYC).", "Together these used 16 vCPU-minutes."]}}